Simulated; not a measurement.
{"formula": "ScPdAu", "space_group": "I4mm", "property": "electric field gradients and quadrupole couplings", "method": {"name": "r²SCAN", "program": "our DFT code", "known_error": "These runs use's own PAW data, which differ from the ground state's."}, "notes": ["The gradients are for atoms at rest. Vzz is the tensor's principal value of largest size. A coupling is the size of eQVzz/h, for the isotope's tabulated quadrupole moment Q (Stone, IAEA, INDC(NDS)-0833, 2021).", "Spin–orbit coupling is left out, which can move the gradients at and beside Au. In our tests it moved some heavy elements' by next to nothing, and Bi's in Bi₂Se₃ by over half."], "caution": "Some of these results are doubtful; see the notes after them.", "values": {"sites": {"Sc": {"Vzz_1e21_V_per_m2": 0.72, "asymmetry": 0.0, "isotope": "45Sc", "quadrupole_coupling_size_MHz": 3.81, "highest_NQR_line_MHz": 0.817}, "Pd": {"Vzz_1e21_V_per_m2": -6.33, "asymmetry": 0.0, "isotope": "105Pd", "quadrupole_coupling_size_MHz": 101, "highest_NQR_line_MHz": 30.3}, "Au": {"Vzz_1e21_V_per_m2": -18.0, "asymmetry": 0.0, "Vzz_axis": "along c (along its bonds to Pd and Sc)", "isotope": "197Au", "quadrupole_coupling_size_MHz": 238, "highest_NQR_line_MHz": 119}}}, "structure": {"cell": {"a": 3.465, "c": 8.779}, "sites": [["Sc", "2a", 0, 0, 0], ["Pd", "2a", 0, 0, 0.3436], ["Au", "2a", 0, 0, 0.6679]], "relaxed_in": "r²SCAN", "starting_structure": "a calculated one from the Alexandria database"}, "ground_state": {"method": "r²SCAN", "program": "our DFT code", "energy_above_hull_meV_per_atom": 21, "magnetic_order": "none"}, "notes_on_the_results": {"notes": ["By Löwdin's projections in our DFT code, Au's d orbitals hold 9.65 electrons, and dxy + dx²−y² − (dxz + dyz)/2 − dz² is +0.02, with z along the axis of Vzz. These counts move charge from anions to cations, so they compare only between sites with like neighbours, and to about 0.03 electron. A positive imbalance makes Vzz more positive, but uneven p orbitals, which aren't counted, often outweigh it.", "The gradient at Pd is what is left of large parts that cancel. In our repeats of gradients over 0.3 × 10²¹ V/m² that passed our other checks, our DFT code's and VASP's sizes differed by over a quarter at 3 of 36 sites of Pd.", "The gradient at Au is less sure than the known error says. Those of linear gold(I) were 11 to 38% too small, and those of square-planar gold(III) up to 1.9 mm/s off, most of all where the measured one is near zero.", "At Sc and Pd, a coarser mesh of k-points may change the gradient by up to a quarter, or by 0.04 × 10²¹ V/m² where it is small."]}, "run_times": {"this_property": ["Our DFT code, r²SCAN single point with electric field gradients (3 atoms, 19,773 k-points): 94 s on 4 vCPUs (Intel Xeon).", "Our DFT code, r²SCAN single point with electric field gradients on a coarser k-mesh as a check (3 atoms, 7,776 k-points): 36 s on 4 vCPUs (Intel Xeon).", "Our DFT code, r²SCAN single point (3 atoms, 4,000 k-points): 28 s on 4 vCPUs (AMD EPYC).", "Together these used 11 vCPU-minutes."]}}